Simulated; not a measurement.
{"formula": "Ca2TiSn2O8", "space_group": "C2/m", "property": "dielectric response", "method": {"name": "r²SCAN perturbation theory, at 0 K", "program": "dft", "known_error": "In our tests against measurements, in r²SCAN, electronic permittivities under 5, in transition metals' compounds, were typically 10% off (4 crystals), and static ones under 20 were 4% off (85, mostly measured at room temperature)."}, "notes": ["The indices and the reflectance, at normal incidence, hold well below the gap and above the vibrations, and the polarisability is by Clausius and Mossotti's relation. A single permittivity is a mean over directions, and the single index and the reflectance follow from the mean electronic permittivity. The principal indices are listed lowest first, and the birefringence is their spread.", "Tensors have x along a and y in the plane of a and b, and a Born tensor is that of the atom at its site's listed position, with a row for each direction of the field. An element's sites are numbered in the structure's order.", "The listed frequencies are harmonic, at Γ and transverse, with each degenerate set given once. Stability away from Γ wasn't calculated.", "The values leave out spin–orbit coupling.", "The remaining notes are on the crystal's structure and ground state.", "In a wide-gap oxide of Ti, V, Nb, Ta, Mo or W, the gap in r²SCAN is typically 0 to 15% below the measured edge of absorption, by our tests."], "caution": "Some of these results are doubtful; see the notes after them.", "structure": {"cell": {"a": 11.23, "b": 6.349, "c": 5.152, "beta": 109.79}, "sites": [["Ca", "4i", 0.2783, 0, 0.8528], ["Ti", "2a", 0, 0, 0], ["Sn", "4h", 0, 0.2609, 0.5], ["O", "4i", 0.1, 0, 0.4041], ["O", "4i", 0.3892, 0, 0.5514], ["O", "8j", 0.1064, 0.2138, 0.9076]], "relaxed_in": "r²SCAN", "starting_structure": "a calculated one from the Open Quantum Materials Database"}, "values": {"static_permittivity": 16.5, "electronic_permittivity": 3.85, "ionic_permittivity": 12.6, "refractive_index": 1.96, "principal_refractive_indices": [1.825, 2.005, 2.051], "birefringence": 0.227, "reflectance_below_the_gap": 0.106, "electronic_polarisability_Å3_per_formula_unit": 20.1, "static_permittivity_tensor": [[13.3, 0, -5.4], [0, 12.2, 0], [-5.4, 0, 23.9]], "electronic_permittivity_tensor": [[3.5, 0, -0.34], [0, 4.02, 0], [-0.34, 0, 4.04]], "born_charges_e": [{"site": "Ca", "mean": 2.53, "tensor": [[3.06, 0, 0.22], [0, 2.26, 0], [0.22, 0, 2.28]]}, {"site": "Ti", "mean": 5.21, "tensor": [[4.5, 0, -1.55], [0, 5.0, 0], [-1.72, 0, 6.14]]}, {"site": "Sn", "mean": 3.72, "tensor": [[2.43, 0, -0.51], [0, 4.62, 0], [-0.38, 0, 4.13]]}, {"site": "O1", "mean": -2.27, "tensor": [[-1.49, 0, 0.14], [0, -1.95, 0], [0.13, 0, -3.36]]}, {"site": "O2", "mean": -1.99, "tensor": [[-1.9, 0, 0.48], [0, -2.52, 0], [0.28, 0, -1.55]]}, {"site": "O3", "mean": -2.3, "tensor": [[-2.17, -0.72, 0.22], [-0.83, -2.45, 0.35], [0.31, 0.36, -2.28]]}], "infrared_active_frequencies_cm-1": [123, 162, 196, 231, 242, 252, 300, 315, 316, 389, 403, 410, 475, 489, 501, 537, 571, 584], "permittivity_that_each_adds": [1.73, 0.03, 0.4, 1.39, 4.12, 0.01, 0.07, 1.28, 0.54, 1.52, 0.01, 0.61, 0.36, 0.0, 0.25, 0.17, 0.11, 0.01], "other_optical_frequencies_cm-1": [121, 169, 192, 210, 234, 245, 285, 299, 363, 376, 442, 446, 468, 505, 558, 561, 635, 652], "highest_polar_longitudinal_frequency_cm-1": 689}, "ground_state": {"method": "r²SCAN", "program": "dft", "energy_above_hull_meV_per_atom": 63, "magnetic_order": "none"}, "notes_on_the_results": {"notes": ["The k-mesh may be coarse for the vibrations. It wasn't refined further, since a small error in their forces would change the static permittivity by under 4%.", "Of the 12.6 that the ions add to the mean permittivity, 4.12 comes from the vibration at 242 cm⁻¹ (kinetic energy 47% Ca and 40% O), 1.73 from that at 123 cm⁻¹ (56% Ti, 26% Sn and 12% O) and 1.52 from that at 389 cm⁻¹ (90% O). The polar vibrations' mean frequency, weighted by what each adds and taken over inverse squares, is 221 cm⁻¹.", "The lowest optical vibration's kinetic energy is 82% Sn, and the highest one's 99% O.", "The structure's symmetry forbids piezoelectricity."]}, "run_times": {"this_property": ["r²SCAN DFPT Γ-point phonons, permittivity and Born charges with their ground state (13 atoms, 60 k-points, further k-points of its own for the field's response): 28 s on 16 vCPUs (Intel Xeon)."]}}